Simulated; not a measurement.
{"formula": "Hf3CoRh2", "space_group": "P4/mmm", "property": "magnetocrystalline anisotropy and orbital moments", "method": {"name": "r²SCAN with spin–orbit coupling, in the projected form, by second variation, summed by tetrahedra", "program": "dft", "known_error": "On 20 ferromagnetic metals in our tests, given their measured structures and orders, it had the measured easy direction for 16 and the anisotropy constant within a factor of two for 10, but another order can reverse its sign. r²SCAN has no unique form for spins that can tilt. On 60 random magnets with small cells, in the DFT code but with smearing, older PAW data and coarser k-meshes, the spin–orbit part in its multicollinear form, which we trust less, differed from the projected form's by a median of 21%, and had the other sign for 6. In the projected form, second variation came within 10% of self-consistent runs for 56 of the 58 of those that had both."}, "notes": ["With so heavy an element, second variation can be a third off a self-consistent result.", "The anisotropy is for 0 K, and includes the dipolar energy. We haven't tested the orbital moments against measurements.", "An element's sites are numbered as they come in the structure.", "The remaining notes are on the crystal's structure and ground state.", "r²SCAN puts the magnetic metals Cr, Fe and Co too low in energy beside many of their compounds, so one that has been made can seem unstable, most of all where that element is among its competing phases.", "r²SCAN can give a metal moments that are too large, or that the real one lacks, and can choose the wrong order."], "structure": {"cell": {"a": 3.24, "c": 9.619}, "sites": [["Hf", "1a", 0, 0, 0], ["Hf", "2g", 0, 0, 0.3383], ["Co", "1d", 0.5, 0.5, 0.5], ["Rh", "2h", 0.5, 0.5, 0.1659]], "relaxed_in": "r²SCAN", "starting_structure": "a calculated one from the Alexandria database"}, "values": {"anisotropy_constant_MJ_per_m3": 0.025, "anisotropy_energy_meV_per_magnetic_atom": 0.016, "easy_axis": "c", "direction_is_clear_of_the_k_point_error": false, "orbital_moments_μB": {"spins along c": {"Hf2": -0.004, "Co": 0.072, "Rh": 0.005}, "spins along a": {"Hf2": -0.001, "Co": 0.076, "Rh": 0.007}}}, "ground_state": {"method": "r²SCAN", "program": "dft", "energy_above_hull_meV_per_atom": 36, "magnetic_order": "antiferromagnetic"}, "notes_on_the_results": {"notes": ["In the calculated order, spins are parallel out to 9.16 Å, and opposed in all of the Co–Co pairs at 9.62 Å and in none at 9.72 Å. The real crystal's pattern can be another.", "Spin–orbit coupling is added to the collinear state by second variation. In r²SCAN the spin moments within atomic spheres are Hf2 ±0.05, Co ±1.64, Rh ±0.09 μB.", "The easy axis comes out as c. Spins at right angles to it, along a, cost 0.0157 meV per magnetic atom more, so K = 0.0249 MJ/m³, to within about 0.0139 from the k-points and how they are summed. K is too near its error, so which direction is easier isn't settled.", "In meV per magnetic atom, the energy along a less that along c is made of +0.055 from spin–orbit coupling in second variation with smearing, −0.018 from removing the smearing and −0.022 from the dipolar fields between the atoms (without a sample's shape). Half the change in each element's spin–orbit energy is Hf +0.074, Co −0.048, Rh +0.041. That splits what two elements cause together equally between them, and would add up to the first part if second order were exact.", "Orbital moments are means over a site's atoms, projected on orthogonalised (Löwdin) atomic orbitals, in second variation, and positive where parallel to the atom's spin.", "The dipolar part is summed over the spin density of the run without spin–orbit coupling. It leaves out each atom's field on itself, taking an atom to be all the points that lie nearest to it. With touching spheres as the atoms, it would be −0.0224 meV per magnetic atom, in place of −0.0223.", "In its projected form, r²SCAN sees the spin density only along the direction that is being tested, so a tilt of the spins away from that direction has no exchange field.", "The finest k-mesh has 1,568 points. The directions' energies are summed on it by tetrahedra, which have no smearing but converge more slowly with the k-mesh. The density, the spin and orbital moments and the elements' shares have a Gaussian smearing of 0.1 eV. The PAW data and the cutoff, of 561 eV, are the defaults of the DFT code."]}, "run_times": {"this_property": ["r²SCAN single point (12 atoms, 196 k-points, spin-polarised): 1.9 min on 8 vCPUs (Intel Xeon).", "NumPy and SciPy, dipolar sum over the spin density: 14 s on 8 vCPUs (Intel Xeon).", "r²SCAN single point with force-theorem magnetic anisotropy, continued from the converged state, 2 runs (12 atoms, 196 k-points, spin-polarised): 1.8 min and 9.5 min (1,568-point k-mesh for the non-self-consistent bands) on 8 vCPUs (Intel Xeon).", "Together these used 1.8 vCPU-hours."]}}